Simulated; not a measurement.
{"formula": "Y2OCl3", "space_group": "C2/m", "property": "refractive index and optical absorption", "method": {"name": "r²SCAN+rVV10 by independent particles, moved to HSE06's gap, without excitons, local fields, phonons or spin–orbit coupling", "program": "dft", "known_error": "In our tests on 54 crystals with direct gaps over 1.2 eV, it missed the refractive index measured below the gap by 3% on average, while Abbe numbers were about a quarter too high, and absorption near the edge was often only half the measured."}, "notes": ["The onsets share the error of HSE06's gap. In our tests on 150 semiconductors to which it gave 1 to 4 eV, HSE06 missed the measured gap by 0.3 eV on average, and was up to about 1 eV too narrow in ionic ones.", "Coordinates of k are in the reciprocal axes of the conventional cell.", "The remaining notes are on the crystal's structure and ground state.", "The gap of a halide in r²SCAN+rVV10 is typically 25 to 35% too narrow, by our tests."], "caution": "The crystal's structure or ground state is in some doubt; see the notes after the results.", "structure": {"cell": {"a": 15.127, "b": 3.875, "c": 10.095, "beta": 118.39}, "sites": [["Y", "4i", 0.0862, 0, 0.4501], ["Y", "4i", 0.3665, 0, 0.2111], ["O", "4i", 0.0841, 0, 0.6725], ["Cl", "4i", 0.1615, 0, 0.0145], ["Cl", "4i", 0.2693, 0, 0.3848], ["Cl", "4i", 0.449, 0, 0.7686]], "relaxed_in": "r²SCAN+rVV10", "starting_structure": "a calculated one from the Alexandria database"}, "values": {"refractive_index_at_long_wavelengths": 2.28, "electronic_permittivity": 5.2, "refractive_index_at_589_nm": 2.2, "refractive_index_at_589_nm_by_polarisation": {"at 3° from a": 1.52, "along b": 2.52, "nearly perpendicular to the ab plane": 2.56}, "birefringence_at_long_wavelengths": 0.162, "birefringence_at_589_nm": 1.04, "abbe_number": null, "onset_of_direct_absorption_at_1_per_μm_eV": 1.73, "onset_above_band_gap_eV": 0.0, "onset_of_direct_absorption_at_10_per_μm_eV": 1.85, "direct_absorption_at_589_nm_per_μm": 18, "efficiency_of_an_ideal_solar_cell_0.5_μm_thick_by_direct_absorption_percent": 28.3}, "ground_state": {"method": "r²SCAN+rVV10", "program": "dft", "energy_above_hull_meV_per_atom": 0, "magnetic_order": "none"}, "notes_on_the_results": {"notes": ["Every transition is moved up by 0.36 eV, which makes the least direct gap 1.72 eV, as in HSE06. That is also its band gap.", "The transition across r²SCAN+rVV10's least direct gap, at the zone-boundary point k = (0, 0, 0.5), is weak: its Kane energy 2|p|²/m is 0.73 eV, as a mean over polarisations. The first transition at that point whose mean Kane energy is 1 eV or more lies 1.38 eV higher.", "Some polarisation reaches 1 per μm at 1.72 eV, and at 1.93 eV all of them do, a spread of 0.21 eV. The first polarisation lies at 18° from a and the last nearly perpendicular to the ab plane, 81° apart.", "Up to 9 eV, the mean ε₂, smoothed by 0.1 eV, has peaks of 4.4 at 2.0 eV and 5.0 at 2.8 eV.", "Light of 589 nm lies above the direct gap, so the index there is the real part of a complex one, which we haven't tested and which can change fast with the wavelength. The mean index doesn't rise from 656 nm to 486, where it is 2.98 and 2.35, so it has no Abbe number.", "The mean indices, the absorption, its onsets and the efficiency are from n and k averaged over the three principal polarisations, whose permittivities are the eigenvalues of the complex tensor. The electronic permittivity is the mean of those eigenvalues in the static limit, and so needn't be the mean index squared. At 589 nm the three polarisations have indices of 1.52, 2.52 and 2.55, and coefficients 4πk/λ of 52, 2.5 and 1.2 per μm. The onsets that are given for single polarisations are for linear ones, which needn't be these. Where the polarisations differ much, a real film or powder can be far from their mean, depending on its grains' size and orientation. Strong transitions at lower photon energies push at least one polarisation's ε₁ near or below zero there. Local fields and those transitions' lifetimes would move and weaken that resonance, so the values at this wavelength are only rough.", "Sunlight (AM1.5G) offers 21.8 mA/cm² above the band gap of 1.72 eV, of which a film 500 nm thick on a mirror, with no reflection at its front, absorbs 21.6. With only the radiative loss of a perfect absorber with that gap, a film's efficiency would be 28.3%.", "The remaining notes are on the crystal's structure and ground state.", "The crystal's strongest bonds, judged by their lengths, formed layers before its relaxation, and now form a three-dimensional network."]}, "run_times": {"this_property": ["HSE06 single point with band energies (12 atoms, 81 k-points, bands at 6 k-points): 21 s on 16 vCPUs (AMD EPYC).", "r²SCAN+rVV10 single point with independent-particle optics (12 atoms, 81 k-points, 119 bands, k·p interpolation between the k-points): 70 s on 4 vCPUs (Intel Xeon).", "r²SCAN+rVV10 single point with independent-particle optics (12 atoms, 81 k-points, 1 k-point for the optics, 38 empty bands): 41 s on 4 vCPUs (Intel Xeon).", "Together these used 13 vCPU-minutes."]}}